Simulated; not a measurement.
{"formula": "RuO2", "space_group": "P4_2/mnm", "property": "the electronic and static permittivities, Born charges and optical vibrations at Γ", "method": {"name": "the dielectric response, starting from the crystal as relaxed in HSE06+D3", "program": "our DFT code", "run_in": "HSE06+D3", "as_run": ["Our DFT code calculated the response to a field and the vibrations at Γ by perturbation theory in HSE06+D3, for the relaxed crystal, in its magnetic order. The force constants come from a coarser k-mesh than usual, on which soft polar vibrations come out too soft."], "by_quantity": ["birefringence: HSE06+D3, of the electrons alone, at long wavelengths; in size", "refractive index: HSE06+D3, of the electrons alone, at long wavelengths"], "in_general": "Perturbation theory gives the electronic permittivity and, except in most magnets, the Born charges. Where it can't take the ground state's functional, another stands in. Harmonic vibrations give the ions' part. Against measurements, r²SCAN's electronic permittivity was typically 5% off (HSE06's 2%), at worst 31% high or 66% low, and the top frequency 3%. Across 120 crystals, r²SCAN's static permittivity was typically 4% off below 20, and 21% above. Our DFT code gives the electrons' response and force constants. A repeat uses VASP. Our own scripts take slopes where runs give only forces or Berry phases, impose symmetry and sum rules, find the modes, and apply Gonze and Lee's formulas."}, "notes": ["Our DFT code calculated the response to a field and the vibrations at Γ by perturbation theory in HSE06+D3, for the relaxed crystal, in its magnetic order. The force constants come from a coarser k-mesh than usual, on which soft polar vibrations come out too soft."], "values": {"electronic_permittivity": 10.88, "static_permittivity": 20.5, "refractive_index": 3.298, "birefringence": 0.069, "lowest_optical_vibration_at_Γ_in_cm⁻¹": 176, "highest_vibration_at_Γ_without_the_longitudinal_shift_in_cm⁻¹": 810, "highest_vibration_at_Γ_with_the_longitudinal_shift_in_cm⁻¹": 810}, "structure": {"cell": {"a": 4.473, "c": 3.087}, "sites": [["Ru", "2a", 0, 0, 0], ["O", "4f", 0.3043, 0.3043, 0]], "relaxed_in": "HSE06+D3", "starting_structure": "a measured one from the Crystallography Open Database"}, "notes_on_the_results": {"notes": ["Electronic permittivity ε∞, with the ions held: 11.03 in the plane of a and b and 10.57 along c, with a mean of 10.88. Well below the gap and above the vibrations, the mean gives a refractive index of 3.298, and the birefringence is 0.069, with the lower index for a field along c.", "Born charges in e, as means over directions: Ru +5.71 (principal values +3.31, +6.15 and +7.67), O −2.86 (principal values −4.61, −3.07 and −0.88).", "Static permittivity, with the ions free and the cell held: 20.7 in the plane of a and b and 20.1 along c, with a mean of 20.5. Of the 9.58 that the ions add to the mean, 3.38 comes from the vibration at 660 cm⁻¹ (kinetic energy 88% O and 12% Ru), 3.16 from that at 511 cm⁻¹ (76% O and 24% Ru) and 1.98 from that at 318 cm⁻¹ (98% Ru). The polar vibrations' mean frequency, weighted by what each adds and taken over inverse squares, is 453 cm⁻¹.", "Optical vibrations at Γ, without the longitudinal shift, in cm⁻¹: 176, 182, 318* (×2), 384* (×2), 409, 511*, 574 (×2), 601, 660* (×2), 731, 810. Those marked * are infrared-active. The lowest one's kinetic energy is 100% O, and the highest one's 100% O. With the field that a long polar wave brings, the highest frequency in any direction is 810 cm⁻¹, and that vibration's kinetic energy is 86% O and 14% Ru."]}, "run_times": {"this_calculation": ["Our DFT code, HSE06+D3 DFPT Γ-point phonons with their ground state (6 atoms, 175 k-points, spin-polarised): 9.1 min on 16 vCPUs (Intel Xeon).", "Our DFT code, HSE06 single point (6 atoms, 175 k-points, spin-polarised): 62 s on 16 vCPUs (AMD EPYC).", "Our DFT code, HSE06 DFPT permittivity and Born charges with their ground state (6 atoms, 175 k-points, 768-point k-mesh for the field's response in a reduced basis, 36-point k-mesh for the exact exchange in that response, spin-polarised): 11 min on 16 vCPUs (Intel Xeon).", "Together these used 5.6 vCPU-hours."]}}